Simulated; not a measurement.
{"formula": "Cr2S3", "space_group": "P-3", "property": "refractive index and optical absorption", "method": {"name": "r²SCAN by independent particles, moved to HSE06's gap, without excitons, local fields, phonons or spin–orbit coupling", "program": "dft", "known_error": "We have no test on magnets, and in our tests on 54 other crystals with direct gaps over 1.2 eV, it missed the refractive index measured below the gap by 3% on average."}, "notes": ["In a magnet one shift for all transitions is crude, and those within an ion's own shell, which colour many such crystals, are missing.", "HSE06 can open a false gap in a magnetic chalcogenide, pnictide or intermetallic compound of V, Cr, Fe, Co or Ni that is really a metal, or make a real gap far too wide: in one of our tests three times the measured one.", "The onsets share the error of HSE06's gap. In our tests on 44 magnetic insulators of 3d metals, HSE06 missed the measured gap, mostly an edge of absorption, by 0.7 eV on average, and was usually too wide.", "The remaining notes are on the crystal's structure and ground state.", "r²SCAN can choose the wrong magnetic order, or give one to a crystal that really has none."], "caution": "The crystal's structure or ground state is in some doubt; see the notes after the results.", "structure": {"cell": {"a": 5.953, "c": 11.266}, "sites": [["Cr", "1a", 0, 0, 0], ["Cr", "1b", 0, 0, 0.5], ["Cr", "2d", "1/3", "2/3", 0.0092], ["Cr", "2d", "1/3", "2/3", 0.4838], ["Cr", "2d", "1/3", "2/3", 0.753], ["S", "6g", 0.0119, 0.3409, 0.8805], ["S", "6g", 0.0197, 0.6747, 0.6191]], "relaxed_in": "r²SCAN", "starting_structure": "a calculated one from the Materials Project"}, "values": {"refractive_index_at_long_wavelengths": 3.29, "electronic_permittivity": 10.8, "refractive_index_at_589_nm": 4.0, "birefringence_at_long_wavelengths": 0.023, "birefringence_at_589_nm": 0.004, "abbe_number": null, "onset_of_direct_absorption_at_1_per_μm_eV": 1.38, "onset_above_band_gap_eV": 0.0, "onset_of_direct_absorption_at_10_per_μm_eV": 1.76, "direct_absorption_at_589_nm_per_μm": 22, "efficiency_of_an_ideal_solar_cell_0.5_μm_thick_by_direct_absorption_percent": 33.2}, "ground_state": {"method": "r²SCAN", "program": "dft", "energy_above_hull_meV_per_atom": 0, "magnetic_order": "ferrimagnetic", "kind_of_order_is_decided_in_this_method": false}, "notes_on_the_results": {"notes": ["Every transition is moved up by 0.55 eV, which makes the least direct gap 1.38 eV, as in HSE06. That is also its band gap.", "The transition across r²SCAN's least direct gap, at Γ, is allowed: its Kane energy 2|p|²/m is 1.36 eV, as a mean over polarisations (0.97 across c and 2.1 along c). Several states lie at each end, and the Kane energy is summed over those at one end.", "The polarisations' onsets lie close together: their spread, from where one reaches 1 per μm to where all do, is 0.02 eV.", "Up to 8 eV, the mean ε₂, smoothed by 0.1 eV, has peaks of 7.8 at 2.2 eV and 12 at 3.1 eV.", "Light of 589 nm lies above the direct gap, so the index there is the real part of a complex one, which we haven't tested and which can change fast with the wavelength. The mean index doesn't rise from 656 nm to 486, where it is 3.81 and 3.72, so it has no Abbe number.", "Sunlight (AM1.5G) offers 33.7 mA/cm² above the band gap of 1.38 eV, of which a film 500 nm thick on a mirror, with no reflection at its front, absorbs 33.3. With only the radiative loss of a perfect absorber with that gap, a film's efficiency would be 33.2%.", "The remaining notes are on the crystal's structure and ground state.", "The crystal's relaxation began in space group P3 with 20 atoms in the primitive cell, and ended within 0.03 Å of the higher symmetry of space group P-3.", "The magnetic order is undecided, since the lowest states are too close to rank with confidence.", "Against the structure on which the magnetic orders were first compared, the lowest one's relaxation strains the crystal by up to 1.1% and shifts atoms by up to 0.08 Å.", "Without a U, the gap in r²SCAN of a compound with moments on an open d shell can be several times too narrow."]}, "run_times": {"this_property": ["HSE06 single point with band energies (20 atoms, 32 k-points, bands at 2 k-points, spin-polarised): 3.0 min on 16 vCPUs (Intel Xeon).", "r²SCAN single point with independent-particle optics (20 atoms, 144 k-points, 205 bands, k·p interpolation between the k-points, spin-polarised): 1.8 min on 16 vCPUs (Intel Xeon).", "r²SCAN single point with independent-particle optics (20 atoms, 144 k-points, 1 k-point for the optics, 68 empty bands, spin-polarised): 55 s on 16 vCPUs (Intel Xeon).", "Together these used 90 vCPU-minutes."]}}